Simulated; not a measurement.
{"formula": "MgH2Se2O8", "space_group": "P2_1/c", "property": "phonon spectrum", "method": {"name": "harmonic phonons by finite displacements in r²SCAN", "program": "The DFT code for the forces and phonopy 4.13 for the interpolation, with our own scripts for the force constants and sums", "known_error": "In our tests of r²SCAN on insulators without moments, the highest optical frequency at Γ, without any longitudinal shift, was typically 1.3% from the measured one (91 crystals) and the entropy at 298 K 1.2% (62), with nine in ten within about 6 and 4%, but one soft polar mode was 30% too low."}, "notes": ["The force constants are from frozen waves at 8 distinct wavevectors, on a superlattice that is at least 10 Å across.", "The LO–TO splitting is from Born charges and ε∞ found by perturbation theory with r²SCAN.", "The optical frequencies at Γ are without the shift of the longitudinal modes.", "The sums over the modes are given whether or not the crystal survives to each temperature, and leave out anharmonicity and thermal expansion.", "An instability between the calculated wavevectors could be missed, as could a weak one to a uniform strain.", "The Debye temperature is that of a Debye spectrum with the same mean frequency, and can lie far from the usual one, which rests on the sound waves.", "The dispersion's lines are in the reciprocal axes of the conventional cell, and run from Γ up to the wave that doubles the primitive cell. A point with * is interpolated, which is least sure for the lowest branches, and can make a real mode imaginary. At ζ = 0 the longitudinal modes have their shift for that direction.", "Wavevectors q are in the reciprocal axes of the conventional cell.", "The remaining notes are on the crystal's structure and ground state.", "The gap in r²SCAN is typically 20 to 30% too narrow, by our tests."], "values": {"has_imaginary_modes": false, "highest_frequency_cm-1": 3218, "optical_frequencies_at_gamma_cm-1": [52, 53, 80, 82, 105, 110, 111, 118, 118, 132, 135, 154, 154, 163, 170, 187, 192, 196, 207, 207, 257, 257, 271, 271, 291, 292, 296, 312, 317, 323, 326, 333, 356, 358, 375, 383, 385, 388, 391, 401, 406, 414, 424, 439, 456, 462, 474, 634, 639, 650, 660, 717, 719, 721, 738, 883, 886, 902, 910, 914, 919, 928, 932, 936, 945, 950, 970, 1261, 1283, 1290, 1312, 3121, 3125, 3167, 3200], "highest_longitudinal_frequency_at_gamma_cm-1": 3218, "frequencies_at_zone_boundary_cm-1": {"q = (0, 1/2, 0)": [44, 44, 48, 48, 86, 86, 101, 101, 111, 111, 115, 115, 130, 130, 137, 137, 169, 169, 185, 185, 195, 195, 228, 228, 270, 270, 290, 290, 305, 305, 314, 314, 332, 332, 352, 352, 359, 359, 375, 375, 390, 390, 408, 408, 424, 424, 453, 453, 474, 474, 641, 641, 651, 651, 718, 718, 736, 736, 894, 894, 909, 909, 918, 918, 933, 933, 947, 947, 972, 972, 1273, 1273, 1302, 1302, 3145, 3145, 3201, 3201], "q = (1/2, 0, 0)": [48, 64, 78, 79, 83, 94, 94, 114, 115, 116, 119, 121, 129, 140, 143, 157, 160, 165, 166, 184, 188, 203, 209, 252, 261, 265, 283, 290, 302, 308, 309, 315, 320, 328, 342, 345, 356, 368, 378, 378, 386, 399, 399, 414, 415, 430, 445, 450, 467, 491, 633, 642, 657, 659, 714, 720, 729, 743, 885, 887, 896, 906, 913, 916, 919, 931, 954, 966, 985, 992, 1261, 1285, 1290, 1309, 3119, 3127, 3170, 3192], "q = (0, 0, 1/2)": [49, 49, 52, 52, 71, 71, 78, 78, 106, 106, 120, 120, 139, 139, 151, 151, 163, 163, 178, 178, 196, 196, 241, 241, 267, 267, 286, 286, 297, 297, 319, 319, 328, 328, 345, 345, 366, 366, 378, 378, 392, 392, 405, 405, 414, 414, 461, 461, 479, 479, 635, 635, 657, 657, 720, 720, 737, 737, 885, 885, 906, 906, 926, 926, 933, 933, 947, 947, 955, 955, 1275, 1275, 1307, 1307, 3122, 3122, 3181, 3181], "q = (0, 1/2, 1/2)": [52, 52, 62, 62, 73, 73, 90, 90, 99, 99, 127, 127, 130, 130, 146, 146, 175, 175, 182, 182, 194, 194, 229, 229, 267, 267, 272, 272, 302, 302, 312, 312, 336, 336, 338, 338, 375, 375, 385, 385, 392, 392, 394, 394, 419, 419, 446, 446, 490, 490, 640, 640, 652, 652, 720, 720, 736, 736, 898, 898, 900, 900, 927, 927, 932, 932, 948, 948, 956, 956, 1282, 1282, 1300, 1300, 3158, 3158, 3163, 3163], "q = (1/2, 1/2, 1/2)": [54, 54, 75, 75, 89, 89, 94, 94, 102, 102, 132, 132, 141, 141, 144, 144, 165, 165, 191, 191, 192, 192, 224, 224, 264, 264, 290, 290, 299, 299, 299, 299, 323, 323, 349, 349, 371, 371, 373, 373, 401, 401, 406, 406, 419, 419, 450, 450, 475, 475, 651, 651, 654, 654, 726, 726, 726, 726, 888, 888, 896, 896, 917, 917, 923, 923, 959, 959, 993, 993, 1273, 1273, 1299, 1299, 3147, 3147, 3163, 3163], "q = (1/2, 1/2, 0)": [54, 54, 68, 68, 80, 80, 103, 103, 116, 116, 118, 118, 139, 139, 149, 149, 163, 163, 197, 197, 201, 201, 218, 218, 268, 268, 281, 281, 293, 293, 301, 301, 320, 320, 351, 351, 371, 371, 382, 382, 396, 396, 398, 398, 420, 420, 456, 456, 475, 475, 646, 646, 653, 653, 720, 720, 734, 734, 889, 889, 894, 894, 919, 919, 922, 922, 960, 960, 989, 989, 1273, 1273, 1300, 1300, 3145, 3145, 3163, 3163], "q = (1/2, 0, 1/2)": [75, 75, 83, 83, 90, 90, 96, 96, 107, 107, 128, 128, 139, 139, 146, 146, 163, 163, 178, 178, 191, 191, 231, 231, 270, 270, 284, 284, 298, 298, 310, 310, 319, 319, 344, 344, 361, 361, 388, 388, 396, 396, 404, 404, 423, 423, 451, 451, 474, 474, 639, 639, 661, 661, 723, 723, 730, 730, 886, 886, 903, 903, 914, 914, 924, 924, 957, 957, 995, 995, 1269, 1269, 1303, 1303, 3122, 3122, 3182, 3182]}, "dispersion_cm-1": {"(ζ, 0, 0)": {"ζ = 0": [0, 0, 0, 52, 53, 80, 82, 105, 110, 111, 117, 118, 132, 139, 154, 154, 163, 171, 187, 192, 196, 207, 207, 257, 257, 271, 275, 292, 296, 312, 313, 317, 323, 328, 333, 358, 358, 375, 383, 388, 391, 397, 401, 406, 414, 439, 439, 456, 472, 474, 634, 639, 660, 670, 717, 719, 721, 738, 883, 886, 902, 911, 919, 920, 928, 932, 936, 950, 970, 997, 1261, 1288, 1290, 1312, 3121, 3125, 3167, 3218], "ζ = 1/4*": [37, 52, 64, 64, 74, 81, 91, 97, 108, 109, 126, 128, 135, 141, 142, 150, 163, 170, 173, 183, 185, 193, 234, 236, 269, 280, 282, 291, 299, 309, 311, 316, 319, 323, 343, 348, 363, 366, 374, 386, 389, 400, 401, 403, 410, 420, 456, 458, 471, 483, 633, 641, 658, 665, 714, 721, 726, 740, 885, 886, 899, 910, 916, 921, 926, 929, 946, 952, 979, 995, 1261, 1286, 1291, 1311, 3120, 3126, 3168, 3204], "ζ = 1/2": [48, 64, 78, 79, 83, 94, 94, 114, 115, 116, 119, 121, 129, 140, 143, 157, 160, 165, 166, 184, 188, 203, 209, 252, 261, 265, 283, 290, 302, 308, 309, 315, 320, 328, 342, 345, 356, 368, 378, 378, 386, 399, 399, 414, 415, 430, 445, 450, 467, 491, 633, 642, 657, 659, 714, 720, 729, 743, 885, 887, 896, 906, 913, 916, 919, 931, 954, 966, 985, 992, 1261, 1285, 1290, 1309, 3119, 3127, 3170, 3192]}, "(0, ζ, 0)": {"ζ = 0": [0, 0, 0, 52, 54, 80, 82, 105, 111, 115, 117, 118, 132, 135, 154, 154, 163, 170, 188, 192, 196, 207, 207, 257, 259, 271, 278, 291, 292, 312, 317, 323, 325, 326, 333, 356, 358, 376, 383, 385, 388, 391, 401, 408, 424, 431, 439, 456, 462, 486, 634, 639, 650, 660, 717, 719, 734, 738, 883, 902, 910, 911, 914, 919, 932, 936, 945, 948, 970, 973, 1262, 1283, 1290, 1312, 3121, 3167, 3200, 3201], "ζ = 1/4*": [25, 28, 50, 56, 56, 83, 84, 105, 108, 115, 116, 121, 129, 132, 149, 154, 163, 169, 183, 185, 196, 204, 212, 247, 264, 273, 281, 293, 296, 308, 315, 322, 329, 333, 333, 358, 358, 369, 378, 381, 390, 390, 404, 409, 423, 427, 446, 456, 465, 483, 636, 643, 648, 658, 717, 719, 735, 737, 886, 900, 909, 910, 916, 919, 932, 935, 945, 948, 971, 973, 1265, 1280, 1294, 1309, 3128, 3161, 3201, 3201], "ζ = 1/2": [44, 44, 48, 48, 86, 86, 101, 101, 111, 111, 115, 115, 130, 130, 137, 137, 169, 169, 185, 185, 195, 195, 228, 228, 270, 270, 290, 290, 305, 305, 314, 314, 332, 332, 352, 352, 359, 359, 375, 375, 390, 390, 408, 408, 424, 424, 453, 453, 474, 474, 641, 641, 651, 651, 718, 718, 736, 736, 894, 894, 909, 909, 918, 918, 933, 933, 947, 947, 972, 972, 1273, 1273, 1302, 1302, 3145, 3145, 3201, 3201]}, "(0, 0, ζ)": {"ζ = 0": [0, 0, 0, 52, 53, 80, 82, 105, 110, 111, 117, 118, 132, 136, 154, 154, 163, 170, 187, 192, 196, 207, 208, 257, 257, 271, 274, 292, 292, 296, 313, 317, 323, 333, 344, 358, 366, 375, 383, 386, 388, 391, 401, 406, 414, 425, 439, 456, 474, 495, 634, 639, 650, 660, 719, 721, 735, 738, 883, 886, 902, 911, 919, 928, 932, 936, 943, 945, 950, 970, 1261, 1290, 1299, 1312, 3121, 3125, 3167, 3201], "ζ = 1/4*": [27, 30, 40, 55, 58, 74, 81, 98, 108, 108, 119, 124, 127, 143, 150, 155, 159, 171, 182, 184, 194, 197, 227, 249, 262, 273, 279, 288, 296, 296, 314, 318, 323, 336, 339, 359, 361, 371, 376, 388, 388, 394, 398, 409, 411, 420, 448, 463, 472, 491, 634, 637, 653, 659, 719, 720, 736, 737, 884, 886, 903, 909, 922, 928, 932, 935, 946, 946, 949, 965, 1266, 1285, 1302, 1310, 3121, 3124, 3170, 3195], "ζ = 1/2": [49, 49, 52, 52, 71, 71, 78, 78, 106, 106, 120, 120, 139, 139, 151, 151, 163, 163, 178, 178, 196, 196, 241, 241, 267, 267, 286, 286, 297, 297, 319, 319, 328, 328, 345, 345, 366, 366, 378, 378, 392, 392, 405, 405, 414, 414, 461, 461, 479, 479, 635, 635, 657, 657, 720, 720, 737, 737, 885, 885, 906, 906, 926, 926, 933, 933, 947, 947, 955, 955, 1275, 1275, 1307, 1307, 3122, 3122, 3181, 3181]}}, "density_of_states": {"bin_width_cm-1": 200, "percent_of_modes": [28, 26, 10, 10, 15, 0, 5, 0, 0, 0, 0, 0, 0, 0, 0, 5, 0]}, "mean_frequency_cm-1": 603, "mean_frequency_by_element_cm-1": {"Mg": 304, "H": 1607, "Se": 335, "O": 456}, "debye_temperature_of_the_mean_frequency_K": 1157, "widest_gap_cm-1": 1807, "branch_groups": [{"branches": 50, "range_cm-1": [0, 495], "kinetic_energy_percent": {"O": 68, "Se": 19, "Mg": 12}}, {"branches": 4, "range_cm-1": [632, 674], "kinetic_energy_percent": {"H": 90}}, {"branches": 4, "range_cm-1": [714, 743], "kinetic_energy_percent": {"O": 80, "Se": 17}}, {"branches": 12, "range_cm-1": [883, 1003], "kinetic_energy_percent": {"O": 84, "Se": 15}}, {"branches": 4, "range_cm-1": [1261, 1312], "kinetic_energy_percent": {"H": 92}}, {"branches": 4, "range_cm-1": [3119, 3218], "kinetic_energy_percent": {"H": 94}}], "zero_point_energy_meV_per_atom": 112.1, "vibrational_free_energy_meV_per_atom": {"50 K": 112, "100 K": 110, "200 K": 101, "298 K": 86, "600 K": 10, "1000 K": -141}, "vibrational_entropy_J_per_K_mol_atoms": {"50 K": 1.6, "100 K": 5.0, "200 K": 11.8, "298 K": 17.5, "600 K": 30.4, "1000 K": 41.6}, "isochoric_heat_capacity_J_per_K_mol_atoms": {"50 K": 3.1, "100 K": 7.1, "200 K": 12.6, "298 K": 15.9, "600 K": 20.7, "1000 K": 22.7}, "isochoric_specific_heat_at_298_K_J_per_g_K": 0.663, "mean_on_site_force_constant_N_per_m": {"Mg": 150, "H": 224, "Se": 985, "O": 321}, "rms_displacement_along_one_axis_at_298_K_Å": {"Mg": 0.101, "H": 0.182, "Se": 0.097, "O": 0.131}, "rms_displacement_along_one_axis_at_0_K_Å": {"Mg": 0.054, "H": 0.138, "Se": 0.04, "O": 0.067}, "rms_displacement_by_axis_at_298_K_Å": {"Mg": {"a": 0.096, "b": 0.096, "c": 0.11}, "H": {"a": 0.208, "b": 0.151, "c": 0.183}, "Se": {"a": 0.097, "b": 0.09, "c": 0.103}, "O": {"a": 0.135, "b": 0.129, "c": 0.134}}}, "structure": {"cell": {"a": 5.096, "b": 8.629, "c": 8.284, "beta": 118.62}, "sites": [["Mg", "2a", 0, 0, 0], ["H", "4e", 0.4318, 0.0111, 0.6408], ["Se", "4e", 0.3322, 0.6819, 0.2806], ["O", "4e", 0.0505, 0.6295, 0.3068], ["O", "4e", 0.3067, 0.6366, 0.7183], ["O", "4e", 0.3118, 0.5856, 0.0928], ["O", "4e", 0.3458, 0.1468, 0.0419]], "relaxed_in": "r²SCAN", "starting_structure": "a measured one from the Crystallography Open Database"}, "ground_state": {"method": "r²SCAN", "program": "dft", "energy_above_hull_meV_per_atom": 9, "magnetic_order": "none"}, "notes_on_the_results": {"notes": ["The zone's boundary is listed only where a wave doubles the cell. The softest mode there has 47% of its kinetic energy on Se and 46% on O. O moves furthest."]}, "run_times": {"this_property": ["r²SCAN single point, 43 runs (26 atoms, 32 k-points): 14 to 20 s each on 4 vCPUs (AMD EPYC), summing to 12 min.", "r²SCAN single point, 143 runs (52 atoms, 16 k-points): 11 to 19 s each on 16 vCPUs (AMD EPYC), summing to 35 min.", "r²SCAN DFPT permittivity and Born charges with their ground state (26 atoms, 36 k-points, further k-points of its own for the field's response): 19 s on 16 vCPUs (AMD EPYC).", "phonopy, phonon spectrum and thermal properties from given force constants (26 atoms): 18 s on 4 vCPUs (Intel Xeon).", "phonopy, phonon density of states from given force constants (26 atoms): 5 s on 4 vCPUs (Intel Xeon).", "phonopy, phonon dispersion from given force constants (26 atoms): 1 s on 4 vCPUs (Intel Xeon).", "Together these used 10 vCPU-hours."]}}